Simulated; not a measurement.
{"material": "amorphous SiO₂/largely crystalline HfO₂ with an oxide layer of 75% Tc and 25% Na", "family": "dipole layers between amorphous silica and largely crystalline hafnia", "design": {"dopant": "Na", "codopant": "Tc", "share": 75}, "added_cations_1e14_per_cm2": {"Na": 1.81, "Tc": 5.44}, "method": "Learned potentials made this structure. NEP89 quenched the two films, and PET-MAD relaxed them, and then, with every mass set to 25 u, melted the middle of the stack at 5000 K, held it at 3200 K for 4.5 ps, cooled it to 1400 K in 9 ps and then to 100 K, and relaxed it. r²SCAN at 500 eV (PAW, Γ point, dipole correction) then relaxed it for up to 12 steps, towards 0.12 eV/Å. Atoms tagged 0 stayed where the potentials put them, and those tagged 2 moved as one body. The undoped stacks' and crystalline oxides' values were calculated beforehand in the DFT code, with the same PAW files. A threshold shift is the vacuum step of a blank, which is the same stack with a layer of HfO₂, less this stack's. In trials with Tc alone, no chain of bonds joined the silica to the hafnia in 8 of 11 cells. The shift of such a cell is that of two separate faces with the oxide between them, and not of a bonded gate stack.", "check_against_measurements": "This method missed its check: for six elements, differences between mean shifts were 0.32 V off, where 0.25 was allowed and predicting no change gives 0.44. That supports a large change's direction, and not its size. The other quantities are unchecked. No measured shift was compared for Na. No measured shift was compared for Tc.", "limits": "There is no silicon channel, gate metal or fixed charge, and the layer was put at the interface by hand. The potentials have no explicit long-range electrostatics. PET-MAD's energies favour large dipoles more than r²SCAN's do, so it probably exaggerates differences between layers. The slab's free faces can set its gap. The melt's height is fixed by an assumed volume for each oxide, which the added thickness mostly repeats.", "note": "This is one small glass. Its step scatters from glass to glass by 0.6 to 1.2 V, depending on the layer, so only the mean of many is a prediction. A state's shares are as the DFT code divides it among the atoms, and another division would give other shares.", "zero_of_the_shifts": "The blank only adds HfO₂ to HfO₂, which should shift nothing, yet its vacuum step lies 0.26 ± 0.05 V from that of the stack with no layer, for an unknown cause. So the zero of these shifts is unsure by about that much, and those from the blank were mostly more negative than the measured ones.", "r2SCAN": {"vacuum_step_hafnia_less_silica_eV": -2.163, "slab_gap_eV": 0.707, "highest_filled_state_shares": {"Si": 0.05, "O": 0.95, "Hf": 0.0, "Tc": 0.0, "Na": 0.0}, "lowest_empty_state_shares": {"Si": 0.0, "O": 0.47, "Hf": 0.03, "Tc": 0.5, "Na": 0.0}, "threshold_shift_V": 0.791, "largest_force_left_eV_per_angstrom": 1.15, "dopants": {"Na": {"effective_coordination_number": 3.9, "oxygen_bond_angstrom": 2.345, "share_of_its_oxygens_on_Si": 0.38, "share_of_its_oxygens_on_Hf": 0.12}, "Tc": {"effective_coordination_number": 3.93, "oxygen_bond_angstrom": 1.717, "share_of_its_oxygens_on_Si": 0.04, "share_of_its_oxygens_on_Hf": 0.36}}, "Si_O_Si_bridges": 48, "oxygens_on_one_Si": 1, "O_O_bonds": 0}, "structure_from_the_learned_potentials": {"cell_angstrom": [10.5, 10.5, 31.0], "elements": "Si Si Si O Si O Si O O O O Si Si Si Si O O Si O Si Si O O Si O Si O O Si O O Si O Si O Si Si O Si Si Si O O O O O O O O Si O O O O Si O O O O O O O O O O O O O O O O O O Hf Hf O O O O O O O O O Hf O O O O O O O O Hf O O O Hf O Hf O O Hf O Hf Hf Hf O O O Hf O O Hf Hf O O Hf O O Hf Hf O O O Hf Hf O O Hf Hf O Hf O O O O Hf Hf O O Hf O O O O O O O O Tc Tc O Tc Tc O Na O O Na O O O O Tc O O O O O O O O Tc", "tags": "101111000111011101011101101001101000010001110000010101001001000001010111211112112111222122212111221211221122222222112222112121111211212112121221111111111111111111111111111111", "positions_angstrom": [[2.845, 6.455, 11.227], [4.583, 10.281, 5.995], [5.618, 5.791, 10.936], [9.008, 0.939, 9.638], [9.561, 9.093, 11.72], [8.2, 3.913, 9.967], [7.96, 3.932, 8.38], [3.571, 0.845, 5.237], [2.392, 4.998, 7.499], [1.732, 2.378, 12.215], [5.798, 6.681, 9.581], [8.422, 6.392, 11.708], [2.43, 1.911, 5.754], [2.895, 1.538, 11.159], [5.334, 2.613, 10.349], [2.971, 0.693, 9.708], [4.439, 0.126, 7.598], [1.654, 3.706, 11.213], [9.932, 1.533, 7.253], [9.217, 3.768, 11.202], [8.15, 1.164, 11.0], [4.344, 6.292, 11.8], [4.771, 2.489, 8.775], [1.986, 9.274, 12.45], [5.585, 4.195, 10.652], [3.667, 1.329, 8.399], [3.079, 6.397, 9.624], [2.744, 3.464, 5.326], [8.448, 7.494, 6.552], [8.996, 7.735, 12.408], [2.729, 0.096, 12.048], [3.612, 7.319, 6.282], [1.947, 5.214, 11.766], [7.721, 10.218, 5.813], [0.664, 5.128, 5.633], [2.115, 6.365, 8.33], [6.062, 6.389, 8.02], [8.885, 2.325, 11.919], [2.249, 4.91, 5.874], [8.604, 1.15, 8.107], [9.87, 1.815, 5.649], [2.679, 3.084, 10.177], [10.07, 8.738, 10.212], [8.773, 6.54, 10.114], [9.361, 3.34, 5.312], [0.924, 1.578, 5.184], [7.606, 2.42, 7.922], [9.434, 7.773, 7.829], [8.337, 8.736, 5.511], [9.88, 7.396, 9.305], [4.711, 6.505, 7.16], [4.438, 1.956, 11.527], [7.852, 10.403, 7.426], [8.414, 10.26, 11.796], [9.651, 4.77, 6.055], [9.295, 4.494, 7.628], [0.682, 6.491, 9.071], [6.132, 10.405, 5.468], [3.072, 6.178, 5.226], [9.084, 5.004, 12.24], [4.128, 8.732, 5.696], [7.008, 7.414, 7.245], [8.808, 6.131, 5.721], [6.715, 4.896, 8.01], [2.352, 7.602, 7.291], [0.367, 9.62, 12.544], [8.712, 0.802, 5.07], [2.194, 7.884, 11.65], [2.51, 1.845, 7.381], [6.693, 1.675, 10.576], [6.85, 6.211, 11.881], [0.174, 3.756, 10.577], [8.682, 1.603, 25.857], [1.465, 6.974, 21.908], [7.354, 10.171, 21.863], [2.706, 8.199, 16.753], [5.704, 10.469, 20.784], [8.652, 3.353, 23.902], [4.466, 3.281, 16.26], [8.024, 3.51, 20.22], [0.997, 8.589, 25.93], [5.126, 8.384, 22.302], [7.73, 5.198, 22.014], [8.512, 1.496, 18.343], [4.806, 5.091, 24.387], [8.686, 8.595, 25.866], [8.649, 10.342, 23.91], [4.02, 4.791, 18.532], [5.926, 3.344, 24.09], [3.436, 1.595, 25.869], [8.655, 6.853, 23.901], [2.94, 0.135, 20.418], [0.682, 6.847, 24.101], [1.3, 3.417, 21.931], [0.308, 1.531, 22.106], [10.435, 5.069, 22.334], [3.438, 8.586, 25.857], [7.396, 6.844, 25.483], [5.762, 6.363, 20.221], [10.062, 5.099, 24.388], [2.909, 3.05, 20.827], [3.14, 6.984, 20.492], [7.39, 3.348, 25.483], [3.403, 6.824, 23.909], [6.622, 3.386, 21.858], [0.732, 10.073, 21.336], [10.062, 8.594, 24.4], [3.396, 10.348, 23.912], [3.397, 3.335, 23.903], [3.436, 5.082, 25.863], [10.063, 1.596, 24.395], [0.995, 1.597, 25.925], [0.993, 5.097, 25.921], [7.394, 10.346, 25.491], [4.006, 8.881, 20.682], [5.059, 8.714, 18.934], [0.674, 3.346, 24.104], [2.147, 10.342, 25.5], [6.247, 8.592, 25.914], [0.675, 10.344, 24.117], [6.714, 7.674, 19.013], [4.352, 1.584, 20.536], [6.241, 5.095, 25.912], [7.733, 1.666, 21.807], [8.683, 5.103, 25.854], [9.247, 5.052, 20.669], [3.951, 5.068, 20.636], [9.103, 10.374, 20.846], [6.534, 3.911, 17.793], [2.146, 6.838, 25.494], [6.511, 6.788, 22.043], [0.057, 3.483, 20.316], [4.805, 1.596, 24.392], [7.457, 8.252, 21.041], [6.243, 1.601, 25.916], [5.11, 1.928, 22.337], [2.257, 8.816, 21.908], [4.814, 8.59, 24.39], [9.192, 1.849, 20.251], [5.921, 10.345, 24.106], [2.466, 2.765, 18.268], [2.146, 3.342, 25.491], [5.928, 6.841, 24.092], [5.15, 5.103, 22.315], [0.51, 0.986, 19.363], [6.616, 0.855, 16.384], [8.55, 8.67, 18.443], [6.492, 6.824, 17.21], [8.533, 6.383, 19.288], [2.488, 8.941, 13.995], [8.169, 1.524, 16.56], [1.7, 8.07, 15.391], [0.526, 8.916, 19.537], [5.882, 7.136, 15.545], [4.939, 3.43, 17.857], [0.235, 6.562, 20.286], [0.046, 1.353, 13.511], [0.145, 7.052, 17.496], [5.389, 3.468, 20.29], [4.543, 10.18, 17.098], [5.379, 8.761, 15.433], [2.054, 0.406, 16.968], [4.852, 1.729, 18.476], [9.227, 0.606, 15.594], [9.962, 7.664, 18.874], [8.13, 3.058, 15.884], [0.166, 2.442, 16.914], [2.382, 5.157, 21.983], [1.443, 6.464, 14.978], [7.15, 6.857, 14.484], [4.589, 6.124, 15.176], [0.221, 8.832, 15.638], [10.369, 8.506, 22.296], [1.292, 1.623, 17.876]]}, "structure_after_r2SCAN": {"cell_angstrom": [10.5, 10.5, 31.0], "elements": "Si Si Si O Si O Si O O O O Si Si Si Si O O Si O Si Si O O Si O Si O O Si O O Si O Si O Si Si O Si Si Si O O O O O O O O Si O O O O Si O O O O O O O O O O O O O O O O O O Hf Hf O O O O O O O O O Hf O O O O O O O O Hf O O O Hf O Hf O O Hf O Hf Hf Hf O O O Hf O O Hf Hf O O Hf O O Hf Hf O O O Hf Hf O O Hf Hf O Hf O O O O Hf Hf O O Hf O O O O O O O O Tc Tc O Tc Tc O Na O O Na O O O O Tc O O O O O O O O Tc", "tags": "101111000111011101011101101001101000010001110000010101001001000001010111211112112111222122212111221211221122222222112222112121111211212112121221111111111111111111111111111111", "positions_angstrom": [[2.85, 6.469, 11.219], [4.583, 10.281, 5.995], [5.62, 5.8, 10.95], [9.018, 0.942, 9.639], [9.54, 9.086, 11.713], [8.195, 3.917, 9.971], [7.96, 3.932, 8.38], [3.571, 0.845, 5.237], [2.392, 4.998, 7.499], [1.759, 2.408, 12.196], [5.81, 6.675, 9.59], [8.415, 6.39, 11.71], [2.43, 1.911, 5.754], [2.896, 1.547, 11.152], [5.334, 2.624, 10.348], [2.969, 0.691, 9.714], [4.439, 0.126, 7.598], [1.669, 3.724, 11.183], [9.932, 1.533, 7.253], [9.221, 3.774, 11.19], [8.152, 1.17, 10.989], [4.344, 6.325, 11.801], [4.771, 2.489, 8.775], [1.955, 9.268, 12.455], [5.568, 4.203, 10.674], [3.667, 1.329, 8.399], [3.08, 6.408, 9.623], [2.744, 3.464, 5.326], [8.448, 7.494, 6.552], [8.974, 7.738, 12.418], [2.684, 0.104, 12.068], [3.612, 7.319, 6.282], [1.965, 5.219, 11.76], [7.721, 10.218, 5.813], [0.664, 5.128, 5.633], [2.115, 6.365, 8.33], [6.062, 6.389, 8.02], [8.905, 2.323, 11.909], [2.249, 4.91, 5.874], [8.604, 1.15, 8.107], [9.87, 1.815, 5.649], [2.693, 3.098, 10.157], [10.078, 8.727, 10.222], [8.768, 6.54, 10.121], [9.361, 3.34, 5.312], [0.924, 1.578, 5.184], [7.606, 2.42, 7.922], [9.434, 7.773, 7.829], [8.337, 8.736, 5.511], [9.878, 7.39, 9.302], [4.711, 6.505, 7.16], [4.442, 1.938, 11.519], [7.852, 10.403, 7.426], [8.403, 10.26, 11.786], [9.651, 4.77, 6.055], [9.295, 4.494, 7.628], [0.682, 6.486, 9.077], [6.132, 10.405, 5.468], [3.072, 6.178, 5.226], [9.09, 5.004, 12.237], [4.128, 8.732, 5.696], [7.008, 7.414, 7.245], [8.808, 6.131, 5.721], [6.715, 4.896, 8.01], [2.352, 7.602, 7.291], [0.335, 9.613, 12.565], [8.712, 0.802, 5.07], [2.175, 7.888, 11.652], [2.51, 1.845, 7.381], [6.7, 1.697, 10.585], [6.847, 6.206, 11.922], [0.18, 3.765, 10.574], [8.387, 1.721, 26.41], [1.168, 7.076, 22.462], [6.988, 10.282, 22.415], [2.769, 8.059, 16.716], [5.367, 10.6, 21.284], [8.357, 3.472, 24.456], [3.802, 3.475, 16.656], [7.715, 3.611, 20.811], [0.702, 8.707, 26.484], [4.858, 8.54, 22.859], [7.429, 5.33, 22.574], [8.103, 1.474, 19.041], [4.511, 5.209, 24.94], [8.39, 8.713, 26.42], [8.354, 10.46, 24.464], [3.556, 4.901, 19.058], [5.631, 3.462, 24.644], [3.141, 1.714, 26.422], [8.36, 6.971, 24.455], [2.6, 0.276, 21.059], [0.387, 6.965, 24.655], [0.984, 3.544, 22.47], [-0.013, 1.662, 22.698], [10.135, 5.206, 22.884], [3.143, 8.704, 26.41], [7.101, 6.962, 26.036], [5.482, 6.406, 20.743], [9.767, 5.217, 24.942], [2.564, 3.168, 21.316], [2.868, 7.101, 21.089], [7.096, 3.467, 26.036], [3.108, 6.943, 24.462], [6.303, 3.508, 22.408], [0.432, 10.203, 21.953], [9.767, 8.712, 24.953], [3.102, 10.466, 24.466], [3.102, 3.453, 24.456], [3.141, 5.2, 26.416], [9.768, 1.715, 24.948], [0.7, 1.715, 26.479], [0.698, 5.215, 26.474], [7.098, 10.464, 26.044], [3.692, 9.028, 21.265], [4.731, 8.756, 19.513], [0.379, 3.465, 24.658], [1.852, 10.46, 26.054], [5.952, 8.71, 26.468], [0.38, 10.462, 24.67], [6.391, 7.741, 19.545], [4.022, 1.725, 21.081], [5.946, 5.213, 26.466], [7.381, 1.76, 22.39], [8.388, 5.221, 26.407], [8.938, 5.171, 21.216], [3.638, 5.16, 21.169], [8.796, 10.469, 21.485], [6.017, 3.962, 18.072], [1.85, 6.956, 26.047], [6.19, 6.889, 22.578], [-0.267, 3.601, 20.887], [4.51, 1.714, 24.946], [7.116, 8.35, 21.556], [5.948, 1.72, 26.469], [4.773, 2.042, 22.892], [1.958, 8.917, 22.49], [4.519, 8.708, 24.944], [8.874, 1.949, 20.868], [5.626, 10.464, 24.66], [1.687, 2.949, 18.497], [1.851, 3.461, 26.045], [5.633, 6.959, 24.646], [4.834, 5.224, 22.868], [0.177, 1.069, 19.982], [5.956, 0.762, 17.346], [8.246, 8.819, 19.053], [6.268, 7.057, 17.66], [8.272, 6.489, 19.786], [2.403, 8.899, 14.021], [7.612, 1.129, 17.334], [1.617, 8.12, 15.473], [0.249, 9.036, 20.118], [6.036, 7.231, 15.869], [4.395, 3.583, 18.211], [-0.039, 6.658, 20.79], [0.12, 1.403, 13.33], [-0.153, 7.347, 18.024], [5.082, 3.58, 20.854], [4.216, 9.816, 17.506], [5.461, 8.806, 15.612], [2.144, 0.255, 17.977], [4.195, 1.991, 18.983], [8.377, -0.19, 16.671], [9.652, 7.834, 19.449], [7.813, 2.452, 16.341], [-0.177, 1.547, 17.196], [2.088, 5.256, 22.537], [1.025, 6.592, 15.115], [7.496, 7.006, 15.07], [4.901, 6.115, 15.329], [0.35, 9.134, 15.923], [10.079, 8.589, 22.844], [0.975, 1.416, 18.4]]}, "run_times": ["melt and quench of 2 cells with the learned potential PET-MAD, 64 runs (174 atoms): 2,402 to 5,936 s each on 4 vCPUs (AMD EPYC, Intel Xeon).", "r²SCAN relaxation, 128 runs (174 atoms): 200 to 1,229 s each on 16 vCPUs (AMD EPYC, Intel Xeon).", "HSE06 single point, 3 runs (174 atoms): 1,116 to 1,695 s each on 16 vCPUs (Intel Xeon)."]}